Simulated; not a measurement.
{"material": "amorphous SiO₂/largely crystalline HfO₂ with an oxide layer of 50% Mo and 50% Yb", "family": "dipole layers between amorphous silica and largely crystalline hafnia", "design": {"dopant": "Yb", "codopant": "Mo", "share": 50}, "added_cations_1e14_per_cm2": {"Mo": 3.63, "Yb": 3.63}, "method": "Learned potentials made this structure. NEP89 quenched the two films, and PET-MAD relaxed them, and then, with every mass set to 25 u, melted the middle of the stack at 5000 K, held it at 3200 K for 4.5 ps, cooled it to 1400 K in 9 ps and then to 100 K, and relaxed it. r²SCAN in VASP at 420 eV (PAW, Γ point, dipole correction) then relaxed it for up to 12 steps, towards 0.12 eV/Å. Atoms tagged 0 stayed where the potentials put them, and those tagged 2 moved as one body. A threshold shift is the vacuum step of a blank, which is the same stack with a layer of HfO₂, less this stack's. The learned potential is poor for open 4f shells, so it melted Lu in place of Yb, and only the DFT relaxation tells the two apart. There Yb is trivalent, with its 4f electrons held in the core, so their levels are left out of the gap. Our DFT code has no PAW file of Eu, Gd or Yb with 4f in the core, so VASP calculated these cells. The undoped ones are our DFT code's.", "check_against_measurements": "This method missed its check: for six elements, differences between mean shifts were 0.32 V off, where 0.25 was allowed and predicting no change gives 0.44. That supports a large change's direction, and not its size. The other quantities are unchecked. No measured shift was compared for Mo. No measured shift was compared for Yb.", "limits": "There is no silicon channel, gate metal or fixed charge, and the layer was put at the interface by hand. The potentials have no explicit long-range electrostatics. PET-MAD's energies favour large dipoles more than r²SCAN's do, so it probably exaggerates differences between layers. The slab's free faces can set its gap. The melt's height is fixed by an assumed volume for each oxide, which the added thickness mostly repeats.", "note": "This is one small glass. Its step scatters from glass to glass by 0.6 to 1.2 V, depending on the layer, so only the mean of many is a prediction. A state's shares are of its weight inside VASP's PAW spheres, and another division would give other shares.", "zero_of_the_shifts": "The blank only adds HfO₂ to HfO₂, which should shift nothing, yet its vacuum step lies 0.26 ± 0.05 V from that of the stack with no layer, for an unknown cause. So the zero of these shifts is unsure by about that much, and those from the blank were mostly more negative than the measured ones. This layer's mean shift is negative from the blank and positive from the stack with no layer, so the calculation doesn't show which way it moves a threshold.", "threshold_shift_of_all_cells_V": {"mean": -0.118, "standard_error": 0.078, "cells": 128, "mean_from_the_stack_with_no_layer": 0.147}, "r2SCAN": {"vacuum_step_hafnia_less_silica_eV": -1.732, "slab_gap_eV": 2.569, "highest_filled_state_shares": {"O": 0.92, "Si": 0.0, "Hf": 0.01, "Mo": 0.01, "Yb": 0.06}, "lowest_empty_state_shares": {"O": 0.24, "Si": 0.0, "Hf": 0.05, "Mo": 0.69, "Yb": 0.02}, "threshold_shift_V": 0.705, "largest_force_left_eV_per_angstrom": 0.286, "dopants": {"Mo": {"effective_coordination_number": 4.1, "oxygen_bond_angstrom": 1.803, "share_of_its_oxygens_on_Si": 0.24, "share_of_its_oxygens_on_Hf": 0.35}, "Yb": {"effective_coordination_number": 5.64, "oxygen_bond_angstrom": 2.229, "share_of_its_oxygens_on_Si": 0.19, "share_of_its_oxygens_on_Hf": 0.67}}, "Si_O_Si_bridges": 42, "oxygens_on_one_Si": 12, "O_O_bonds": 0}, "structure_from_the_learned_potentials": {"cell_angstrom": [10.5, 10.5, 30.0], "elements": "O Si O Si O O O O O O Si O Si O O O O Si O Si O O O Si O O Si O O O O Si Si Si O O Si O Si O O O O O O O Si Si Si O Si O Si Si O Si O O O O Si O Si Si O O O O O O Si O O Hf O O O O O O O Hf O O Hf O O Hf Hf Hf Hf O O O O O Hf O O O O O Hf O Hf Hf Hf O Hf O Hf Hf O O O Hf O Hf Hf O O O O Hf O O O O O O Hf O O Hf O O Hf O O Hf Hf O O O O O O O O O Mo O O O O Mo O O O O Mo Yb O Mo O O O Yb Yb Yb", "tags": "10001100010110110101101110011001111100011100111000100111100001000000010011211212221112221112221121211221212112211211211221221222211222112112221111111111111111111111111111", "positions_angstrom": [[0.988, 3.919, 9.432], [8.499, 0.38, 6.466], [6.005, 5.307, 8.058], [9.253, 5.872, 7.001], [8.749, 1.929, 11.157], [7.034, 3.528, 9.811], [2.183, 1.842, 8.247], [8.112, 10.235, 7.909], [0.698, 2.908, 6.326], [6.436, 8.952, 9.398], [9.8, 2.844, 7.173], [6.351, 2.42, 12.083], [0.996, 2.298, 9.259], [5.594, 0.103, 7.44], [2.247, 4.757, 11.45], [7.284, 4.844, 12.822], [1.512, 9.627, 7.915], [7.373, 8.247, 10.502], [10.091, 1.973, 8.51], [9.164, 6.917, 9.872], [4.447, 4.22, 9.899], [7.318, 10.379, 5.454], [6.656, 0.968, 9.821], [3.858, 4.958, 11.244], [10.392, 6.055, 10.471], [7.854, 5.862, 6.169], [1.434, 7.113, 6.152], [10.493, 1.556, 13.181], [2.677, 8.412, 9.903], [1.994, 0.681, 5.886], [9.397, 4.352, 7.54], [2.876, 7.786, 11.399], [10.2, 2.236, 11.776], [0.769, 4.734, 10.813], [4.643, 4.377, 12.524], [6.847, 8.649, 11.976], [5.011, 2.874, 6.251], [5.503, 6.865, 5.951], [4.252, 7.87, 5.959], [9.018, 8.502, 10.33], [3.671, 8.805, 12.407], [0.877, 1.711, 10.76], [9.069, 6.907, 8.264], [4.816, 9.271, 5.243], [7.553, 9.157, 14.545], [3.949, 6.567, 11.142], [7.206, 2.194, 10.733], [2.5, 8.381, 8.307], [2.096, 2.129, 6.642], [8.59, 2.023, 6.444], [4.147, 8.386, 13.897], [5.71, 4.23, 5.67], [5.738, 3.947, 8.934], [6.093, 3.779, 13.004], [5.101, 6.691, 16.808], [4.753, 3.826, 20.23], [1.327, 8.046, 17.104], [1.685, 7.072, 7.771], [0.053, 6.23, 6.033], [9.991, 10.393, 6.16], [1.025, 9.971, 6.385], [4.703, 9.843, 14.452], [6.66, 10.376, 8.621], [6.28, 5.552, 6.457], [3.852, 8.416, 7.425], [5.303, 1.534, 5.369], [3.381, 3.003, 6.217], [5.571, 2.79, 7.796], [1.128, 8.597, 5.557], [10.341, 3.904, 11.926], [5.718, 0.02, 5.816], [2.946, 6.941, 5.466], [8.516, 0.72, 15.746], [10.395, 6.501, 17.209], [6.474, 9.242, 22.937], [3.399, 3.354, 19.428], [4.666, 0.151, 21.132], [6.471, 3.996, 22.939], [3.026, 0.308, 19.095], [8.224, 3.669, 24.75], [8.224, 8.921, 24.75], [4.722, 5.11, 23.232], [7.812, 3.156, 17.466], [1.25, 0.224, 21.096], [9.992, 1.345, 20.585], [9.972, 9.244, 22.934], [1.23, 1.227, 24.697], [8.222, 10.358, 23.224], [2.936, 6.963, 20.701], [2.897, 1.52, 20.614], [1.606, 4.434, 19.209], [9.976, 1.269, 22.743], [4.724, 1.227, 24.696], [2.97, 3.997, 22.939], [4.454, 9.288, 17.254], [7.36, 6.375, 15.184], [4.724, 10.357, 23.225], [6.361, 0.371, 19.144], [1.221, 3.667, 24.757], [0.26, 9.924, 14.762], [8.173, 5.394, 20.984], [6.473, 6.52, 22.748], [2.972, 7.773, 24.329], [8.456, 2.652, 20.236], [2.972, 2.52, 24.324], [3.082, 7.062, 17.326], [9.973, 2.523, 24.325], [3.117, 8.232, 19.005], [4.733, 9.511, 19.482], [1.218, 8.92, 24.751], [1.223, 5.108, 23.232], [9.888, 6.75, 20.581], [9.95, 0.146, 19.017], [2.975, 1.274, 22.737], [7.602, 8.312, 17.06], [7.36, 2.415, 15.772], [4.718, 3.667, 24.753], [8.062, 4.327, 19.001], [6.497, 6.885, 20.618], [9.976, 3.992, 22.938], [8.216, 1.23, 24.694], [8.252, 7.937, 20.822], [1.229, 6.48, 24.701], [1.222, 10.36, 23.224], [3.149, 5.842, 19.038], [2.977, 6.523, 22.745], [2.971, 9.248, 22.942], [9.972, 6.519, 22.747], [8.225, 6.479, 24.703], [1.059, 2.616, 20.039], [6.608, 1.614, 20.638], [6.471, 1.27, 22.738], [4.724, 8.917, 24.75], [6.474, 7.771, 24.329], [1.396, 5.351, 21.006], [8.205, 0.222, 21.092], [9.973, 7.776, 24.326], [4.778, 5.267, 21.009], [2.949, 0.903, 16.121], [6.471, 2.522, 24.322], [8.225, 5.109, 23.23], [4.723, 6.477, 24.707], [8.88, 7.185, 13.172], [6.164, 3.453, 19.543], [1.583, 5.411, 17.298], [6.054, 3.302, 14.553], [7.599, 6.615, 10.36], [10.115, 5.161, 19.09], [9.821, 7.808, 18.767], [4.723, 2.582, 21.272], [10.113, 1.09, 14.988], [2.989, 7.821, 14.911], [1.533, 7.478, 12.233], [1.134, 7.912, 20.677], [0.558, 1.839, 16.157], [7.259, 7.816, 13.603], [10.372, 6.407, 15.2], [6.291, 8.286, 19.178], [8.979, 3.069, 14.746], [5.735, 1.258, 16.452], [6.922, 6.739, 16.947], [8.99, 5.045, 13.975], [4.689, 7.925, 20.999], [4.441, 0.127, 16.085], [6.688, 5.864, 18.787], [8.499, 5.654, 17.244], [5.41, 7.377, 13.846], [8.137, 9.41, 19.186], [0.915, 7.948, 14.178], [1.196, 9.384, 19.026]]}, "structure_after_r2SCAN": {"cell_angstrom": [10.5, 10.5, 30.0], "elements": "O Si O Si O O O O O O Si O Si O O O O Si O Si O O O Si O O Si O O O O Si Si Si O O Si O Si O O O O O O O Si Si Si O Si O Si Si O Si O O O O Si O Si Si O O O O O O Si O O Hf O O O O O O O Hf O O Hf O O Hf Hf Hf Hf O O O O O Hf O O O O O Hf O Hf Hf Hf O Hf O Hf Hf O O O Hf O Hf Hf O O O O Hf O O O O O O Hf O O Hf O O Hf O O Hf Hf O O O O O O O O O Mo O O O O Mo O O O O Mo Yb O Mo O O O Yb Yb Yb", "tags": "10001100010110110101101110011001111100011100111000100111100001000000010011211212221112221112221121211221212112211211211221221222211222112112221111111111111111111111111111", "positions_angstrom": [[0.995, 3.891, 9.443], [8.499, 0.38, 6.466], [6.005, 5.307, 8.058], [9.253, 5.872, 7.001], [8.767, 1.911, 11.136], [7.049, 3.543, 9.8], [2.183, 1.842, 8.247], [8.112, 10.235, 7.909], [0.698, 2.908, 6.326], [6.457, 8.965, 9.431], [9.8, 2.844, 7.173], [6.409, 2.476, 12.084], [1.0, 2.274, 9.252], [5.594, 0.103, 7.44], [2.257, 4.697, 11.468], [7.336, 4.926, 12.785], [1.512, 9.627, 7.915], [7.407, 8.244, 10.518], [10.091, 1.973, 8.51], [9.177, 6.899, 9.874], [4.435, 4.156, 9.884], [7.318, 10.379, 5.454], [6.662, 0.985, 9.81], [3.86, 4.918, 11.213], [10.384, 6.001, 10.478], [7.854, 5.862, 6.169], [1.434, 7.113, 6.152], [10.542, 1.365, 13.106], [2.684, 8.433, 9.9], [1.994, 0.681, 5.886], [9.397, 4.352, 7.54], [2.922, 7.754, 11.36], [10.226, 2.148, 11.758], [0.78, 4.695, 10.825], [4.677, 4.406, 12.498], [6.961, 8.588, 12.026], [5.011, 2.874, 6.251], [5.503, 6.865, 5.951], [4.252, 7.87, 5.959], [9.054, 8.485, 10.322], [3.809, 8.684, 12.367], [0.905, 1.655, 10.737], [9.069, 6.907, 8.264], [4.816, 9.271, 5.243], [7.654, 8.883, 14.571], [3.929, 6.51, 11.016], [7.225, 2.206, 10.716], [2.5, 8.381, 8.307], [2.096, 2.129, 6.642], [8.59, 2.023, 6.444], [4.347, 8.192, 13.814], [5.71, 4.23, 5.67], [5.738, 3.947, 8.934], [6.143, 3.852, 12.98], [5.395, 6.52, 16.731], [5.137, 3.479, 20.06], [1.622, 7.7, 16.902], [1.685, 7.072, 7.771], [0.053, 6.23, 6.033], [9.991, 10.393, 6.16], [1.025, 9.971, 6.385], [4.902, 9.653, 14.371], [6.66, 10.376, 8.621], [6.28, 5.552, 6.457], [3.852, 8.416, 7.425], [5.303, 1.534, 5.369], [3.381, 3.003, 6.217], [5.571, 2.79, 7.796], [1.128, 8.597, 5.557], [10.378, 3.823, 11.947], [5.718, 0.02, 5.816], [2.946, 6.941, 5.466], [8.469, 0.583, 15.575], [10.711, 6.168, 17.081], [6.882, 8.933, 22.723], [3.784, 3.014, 19.253], [5.111, -0.179, 20.916], [6.88, 3.686, 22.724], [3.443, -0.061, 18.941], [8.633, 3.36, 24.535], [8.632, 8.611, 24.536], [5.13, 4.8, 23.018], [8.052, 2.929, 17.274], [1.653, -0.098, 20.899], [10.394, 1.015, 20.38], [10.381, 8.934, 22.72], [1.639, 0.918, 24.483], [8.631, 10.049, 23.01], [3.349, 6.623, 20.476], [3.296, 1.185, 20.421], [1.978, 4.089, 19.026], [10.384, 0.959, 22.529], [5.133, 0.918, 24.482], [3.378, 3.687, 22.725], [5.021, 9.186, 17.122], [7.576, 6.193, 15.195], [5.132, 10.048, 23.011], [6.786, -0.01, 18.955], [1.629, 3.358, 24.543], [0.286, 9.756, 14.771], [8.568, 5.074, 20.8], [6.881, 6.21, 22.533], [3.381, 7.464, 24.114], [8.863, 2.299, 19.994], [3.381, 2.211, 24.11], [3.374, 6.663, 17.099], [10.382, 2.213, 24.111], [3.527, 7.878, 18.725], [5.144, 9.172, 19.248], [1.627, 8.611, 24.537], [1.631, 4.798, 23.017], [10.292, 6.421, 20.396], [10.36, -0.191, 18.829], [3.384, 0.964, 22.523], [8.17, 8.062, 16.937], [7.38, 2.313, 15.615], [5.127, 3.358, 24.538], [8.414, 3.998, 18.839], [6.892, 6.551, 20.427], [10.384, 3.683, 22.724], [8.624, 0.921, 24.48], [8.624, 7.601, 20.595], [1.637, 6.17, 24.487], [1.63, 10.05, 23.01], [3.497, 5.481, 18.841], [3.386, 6.214, 22.53], [3.38, 8.938, 22.728], [10.381, 6.21, 22.533], [8.633, 6.17, 24.488], [1.462, 2.273, 19.845], [6.998, 1.249, 20.444], [6.88, 0.96, 22.524], [5.132, 8.607, 24.536], [6.882, 7.462, 24.115], [1.794, 5.016, 20.816], [8.614, -0.097, 20.899], [10.382, 7.466, 24.112], [5.152, 4.932, 20.826], [2.908, 0.309, 16.136], [6.879, 2.212, 24.108], [8.633, 4.8, 23.015], [5.132, 6.167, 24.492], [9.071, 7.031, 13.116], [6.569, 3.092, 19.423], [1.907, 5.075, 17.11], [6.114, 3.398, 14.528], [7.612, 6.606, 10.356], [10.5, 4.837, 18.926], [10.256, 7.497, 18.645], [5.102, 2.24, 21.107], [10.108, 0.92, 14.894], [3.218, 7.591, 14.84], [1.607, 7.438, 12.231], [1.566, 7.565, 20.475], [0.53, 1.73, 16.054], [7.418, 7.577, 13.564], [10.593, 6.121, 15.094], [6.684, 7.853, 18.844], [8.966, 2.894, 14.529], [5.615, 1.359, 16.246], [7.232, 6.581, 16.982], [9.135, 4.892, 13.861], [5.104, 7.602, 20.743], [4.567, -0.045, 15.98], [6.95, 5.468, 18.678], [8.796, 5.431, 17.216], [5.56, 7.131, 13.743], [8.564, 9.075, 18.962], [1.075, 7.809, 14.228], [1.595, 9.028, 18.821]]}, "run_times": ["melt and quench of 2 cells with the learned potential PET-MAD, 64 runs (170 atoms): 2,215 to 4,688 s each on 4 vCPUs (AMD EPYC, Intel Xeon).", "r²SCAN relaxation in VASP, 128 runs (170 atoms): 1,305 to 7,396 s each on 16 vCPUs (AMD EPYC, Intel Xeon).", "HSE06 single point in VASP, 4 runs (170 atoms): 1,923 to 3,424 s each on 16 vCPUs (AMD EPYC, Intel Xeon)."]}